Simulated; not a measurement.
{"title": "The residual resistivity of HfAl (CrB type) with Al on sites of Hf, 6.2 for each 100 of all its sites, which is 12% of its Hf sites", "composition, at.%": {"Hf": 43.8, "Al": 56.2}, "the perfect crystal": "HfAl (CrB type), Cmcm (63)", "series": ["The residual resistivity of HfAl (CrB type) with Al on sites of Hf", "The residual resistivity of HfAl (CrB type) with defects, about 6 for each 100 of all the crystal's sites", "The residual resistivity of aluminides with Al on sites of the other element, about 6 for each 100 of all the crystal's sites"], "method": "The Kubo–Greenwood formula, summed by our own script on the levels and velocities of plane-wave PAW DFT in VASP 6.6.1, in r²SCAN, PBEsol and LDA, all on structures that PBEsol relaxed at 400 eV on 2×2×2 k-points. Each method has one self-consistent run on each cell, on 8 other inequivalent k-points, at 400 eV, with a Gaussian smearing of 0.1 eV and the PBE PAW datasets Al and Hf_pv. The runs have no spin, and no moments were tried. A periodic cell conducts perfectly by itself, so each one's conductivity, as a mean over directions, was summed with an added scattering rate η of 0.1 to 0.5 eV (a Lorentzian's half width), and fitted to 1/(ρ + aη) + cη. The result is the cells' mean ρ, and the extrapolation is our own. The atoms are at rest, so it leaves out phonons, as well as grain boundaries, surfaces, spin–orbit coupling and localisation beyond the cell.", "structures found by": "Three supercells of different shapes each had 96 Hf and 96 Al sites. In each, 12 random Hf atoms were replaced by Al. Each cell was shaken and relaxed on the learned potential PET-MAD, and PBEsol then relaxed its atoms and its cell. The disorder is frozen in, and wasn't annealed. We didn't calculate whether the crystal would hold so much, or would hold it in this form, so a real film may instead have other defects, clusters or a second phase.", "our tests": "We compared about 680 of our results with about 3 defects for each 100 sites, in PBEsol, with the dilute limit by another method and program, which they needn't match exactly. In hosts with ample carriers, about 530 defects with no spin gave a median of 0.99 times that limit, with four fifths between 0.78 and 1.22 times, and all between 0.3 and 2.5. Another 70 weak scatterers, whose limit is under 5 µΩ·cm, gave 0.8 to 2.3 times, and 34 that were run with spin 0.2 to 1.9. In semimetals and other hosts with few carriers, 46 gave 0.1 to 3.3 times. That leaves out the cases that we call unresolved and ten whose guests lay in another place, and no larger amount was compared. The functionals share these errors, so their spread is no bound on them.", "lab check": "This method narrowly passed its lab check on crystals. r²SCAN (or PBEsol, for three with moments) was off by a factor of 1.32 on average, where our limit for passing is 1.35, against the measured residual resistivities of 21 crystals with 2 to 26% of vacancies or solutes. It gave 0.6 to 1.3 times the measured value, but 3.5 times for one nitride whose perfect crystal is unstable. It put in the right order all ten pairs that differ only in amount, and whose measured values differ by over 20%. None had interstitials or exchanged atoms, and none was of NiAl, TiN, Ru, Mo, Rh or Ir.", "results": {"r²SCAN": {"the residual resistivity, in µΩ·cm": 118, "the same from each cell alone, µΩ·cm": [120, 126, 106], "the same from η of 0.2 to 0.6 eV, µΩ·cm": 120, "the same for the perfect crystal, which should give zero, µΩ·cm": 2.0, "states at the Fermi level, per eV and atom": 0.5, "the perfect crystal's states there": 0.48}, "PBEsol": {"the residual resistivity, in µΩ·cm": 120, "the same from each cell alone, µΩ·cm": [122, 129, 109], "the same from η of 0.2 to 0.6 eV, µΩ·cm": 122, "the same for the perfect crystal, which should give zero, µΩ·cm": 2.5, "states at the Fermi level, per eV and atom": 0.55, "the perfect crystal's states there": 0.53}, "LDA": {"the residual resistivity, in µΩ·cm": 122, "the same from each cell alone, µΩ·cm": [124, 131, 110], "the same from η of 0.2 to 0.6 eV, µΩ·cm": 124, "the same for the perfect crystal, which should give zero, µΩ·cm": 2.7, "states at the Fermi level, per eV and atom": 0.56, "the perfect crystal's states there": 0.55}}, "the methods' range, as % of their mean": 3, "the resistivity over the number of defects for each 100 of all the sites, µΩ·cm": {"r²SCAN": 19, "PBEsol": 19, "LDA": 20}, "each element's rough share of the states at the Fermi level within the atoms' spheres, in r²SCAN, %": {"Hf": 89, "Al": 11}, "the relaxed cells, in PBEsol": {"density, g/cm³": 8.51, "the perfect crystal's density, g/cm³": 9.23, "swelling over the perfect crystal with as many sites, % by volume (unsure by 0.5 points or more)": -1.5, "the largest principal strain of any cell against the perfect crystal, at equal volumes, % (unsure by up to 2 points)": 2.3, "rms move of the atoms from their sites, Å": 0.13, "shortest and typical distance from an atom of the first element to the nearest of the second, Å": {"Hf–Hf": [2.98, 3.12], "Hf–Al": [2.77, 2.83], "Al–Al": [2.56, 2.62]}}, "the first cell": {"vectors, Å": [[-6.298, 10.838, 8.595], [6.219, 10.795, -8.601], [-12.516, 0.05, -8.598]], "atoms, Å": [["Al", -14.02, 10.06, 1.03], ["Al", -7.97, 0.72, -5.37], ["Al", -12.43, 15.57, -3.21], ["Al", -6.34, 6.24, -9.65], ["Al", -12.56, 8.82, -1.13], ["Al", -12.36, 4.68, -3.28], ["Al", -6.2, 16.96, -9.67], ["Al", -11.12, 10.11, -3.22], ["Al", -11.14, 11.63, -1.05], ["Al", -11.0, 7.51, 1.14], ["Al", -11.18, 10.17, 1.09], ["Al", -10.96, 11.67, 3.24], ["Al", -9.35, 15.5, -7.57], ["Al", -9.58, 16.97, -5.39], ["Al", -9.65, 15.45, -3.24], ["Al", -9.68, 17.02, -1.12], ["Al", -9.38, 2.04, -7.57], ["Al", -9.47, 4.77, -7.57], ["Al", -9.34, 6.24, -5.41], ["Al", -9.42, 4.72, -3.2], ["Al", -9.5, 6.24, -0.98], ["Al", -7.83, 7.55, -7.51], ["Al", -7.85, 10.18, -7.5], ["Al", -7.87, 11.66, -5.35], ["Al", -7.9, 10.13, -3.18], ["Al", -7.91, 11.63, -1.07], ["Al", -7.87, 14.2, 3.22], ["Al", -7.88, 10.11, 1.03], ["Al", -7.84, 11.55, 3.21], ["Al", -7.81, 10.1, 5.38], ["Al", -1.55, 0.76, -1.04], ["Al", -6.27, 15.51, -7.49], ["Al", -6.18, 17.04, -5.33], ["Al", -6.24, 15.48, -3.21], ["Al", -6.35, 16.97, -1.11], ["Al", -6.52, 15.48, 1.04], ["Al", -0.16, 6.18, -5.4], ["Al", -6.47, 4.72, -7.47], ["Al", -6.51, 6.2, -5.33], ["Al", -6.52, 4.64, -3.2], ["Al", -6.38, 6.19, -1.09], ["Al", -6.29, 4.68, 1.03], ["Al", 0.04, 16.98, -5.39], ["Al", -4.76, 7.49, -11.83], ["Al", -4.69, 10.14, -11.84], ["Al", -4.76, 11.55, -9.66], ["Al", -4.84, 10.04, -7.52], ["Al", -4.76, 11.54, -5.37], ["Al", -4.57, 10.03, -3.19], ["Al", -4.63, 11.62, -1.07], ["Al", -4.61, 10.08, 1.06], ["Al", -4.81, 11.59, 3.22], ["Al", -10.95, 3.37, -9.69], ["Al", -4.82, 10.05, 5.37], ["Al", -17.08, 11.55, -1.08], ["Al", -3.09, 15.45, -7.56], ["Al", -3.34, 17.0, -5.41], ["Al", -3.1, 15.53, -3.18], ["Al", -3.09, 17.05, -1.04], ["Al", -3.05, 15.52, 1.08], ["Al", -3.28, 17.0, 3.24], ["Al", -4.72, 20.93, -3.22], ["Al", 1.51, 11.59, -9.68], ["Al", -3.05, 4.66, -7.49], ["Al", -3.01, 6.22, -5.37], ["Al", -3.16, 8.75, -1.05], ["Al", -2.93, 4.62, -3.23], ["Al", -2.96, 6.11, -1.09], ["Al", -3.24, 4.65, 1.09], ["Al", -3.25, 6.18, 3.23], ["Al", -1.59, 14.15, -9.64], ["Al", -1.68, 10.05, -11.79], ["Al", -1.57, 11.5, -9.67], ["Al", -1.54, 10.08, -7.53], ["Al", -1.59, 11.62, -5.39], ["Al", -1.61, 7.45, -3.29], ["Al", -1.63, 14.18, -1.08], ["Al", -1.73, 10.12, -3.24], ["Al", -1.79, 11.49, -1.06], ["Al", -1.76, 10.01, 1.07], ["Al", -14.05, 11.65, -5.4], ["Al", -13.93, 10.12, -3.24], ["Al", -14.18, 11.65, -1.06], ["Al", -0.18, 15.47, -3.19], ["Al", -0.24, 17.0, -1.09], ["Al", -12.76, 15.49, -7.56], ["Al", -12.38, 17.05, -5.39], ["Al", 0.03, 4.61, -3.18], ["Al", -0.14, 6.21, -1.11], ["Al", -12.23, 4.71, -7.54], ["Al", -12.34, 6.21, -5.38], ["Al", 1.51, 10.04, -7.53], ["Al", 1.5, 11.55, -5.38], ["Al", 1.5, 10.08, -3.22], ["Al", -10.94, 11.64, -9.71], ["Al", -10.9, 10.17, -7.58], ["Al", -11.01, 11.62, -5.39], ["Al", -9.38, 15.48, -11.86], ["Al", -9.27, 16.97, -9.71], ["Al", -10.95, 3.42, -5.35], ["Al", -10.85, 20.86, -7.54], ["Al", -4.55, 11.54, -14.01], ["Al", -9.65, 4.66, -11.81], ["Al", -9.27, 6.27, -9.7], ["Al", 4.63, 10.09, -7.5], ["Al", -7.84, 11.65, -13.99], ["Al", -7.81, 10.09, -11.87], ["Al", -7.83, 11.6, -9.7], ["Hf", -7.81, 18.02, -7.46], ["Hf", -7.99, 3.55, -5.4], ["Hf", -12.58, 12.76, -3.24], ["Hf", -6.33, 9.04, -9.71], ["Hf", -6.24, 12.62, -11.87], ["Hf", -10.91, 7.29, -3.22], ["Hf", -11.11, 14.48, -0.9], ["Hf", -4.72, 3.78, -5.32], ["Hf", -9.41, 12.68, -7.56], ["Hf", -9.42, 19.77, -5.36], ["Hf", -9.49, 12.6, -3.19], ["Hf", -3.21, 9.03, -9.63], ["Hf", -9.44, 9.11, -5.35], ["Hf", -3.16, 12.66, -11.73], ["Hf", -9.56, 9.12, -1.03], ["Hf", -7.88, 14.56, -5.31], ["Hf", -7.93, 7.32, -3.13], ["Hf", -7.98, 14.51, -1.19], ["Hf", -7.89, 7.26, 1.14], ["Hf", -1.65, 18.06, -3.37], ["Hf", -1.46, 3.59, -0.88], ["Hf", -6.28, 12.66, -7.52], ["Hf", -6.37, 19.93, -5.26], ["Hf", -6.27, 12.59, -3.18], ["Hf", -0.03, 9.0, -9.71], ["Hf", -6.29, 12.61, 1.01], ["Hf", -0.08, 9.04, -5.36], ["Hf", -12.67, 12.72, 1.18], ["Hf", -6.31, 9.06, -5.27], ["Hf", -6.29, 1.78, -3.28], ["Hf", -6.23, 9.09, -1.09], ["Hf", -0.02, 12.64, -7.54], ["Hf", -6.3, 9.03, 3.13], ["Hf", -4.7, 14.39, -9.63], ["Hf", -4.79, 7.13, -7.38], ["Hf", -4.71, 14.39, -5.35], ["Hf", -4.67, 7.09, -3.22], ["Hf", -4.71, 14.51, -1.02], ["Hf", -4.69, 7.2, 0.96], ["Hf", -4.84, 14.49, 3.09], ["Hf", 1.53, 17.95, -3.12], ["Hf", -3.18, 12.54, -7.53], ["Hf", -9.44, 9.09, 3.19], ["Hf", -3.17, 12.7, -3.27], ["Hf", -3.18, 19.9, -1.06], ["Hf", -3.18, 12.69, 1.16], ["Hf", 3.07, 9.02, -5.35], ["Hf", -4.7, 18.05, -3.12], ["Hf", -4.73, 3.71, -1.18], ["Hf", -9.47, 12.65, 1.06], ["Hf", -3.18, 9.07, -5.48], ["Hf", -3.09, 1.8, -3.19], ["Hf", 3.08, 12.61, -7.52], ["Hf", -3.15, 9.06, 3.34], ["Hf", -7.97, 17.96, -3.23], ["Hf", -1.65, 7.24, -7.68], ["Hf", -1.62, 14.53, -5.4], ["Hf", -1.52, 7.06, 1.19], ["Hf", -14.16, 14.6, -5.23], ["Hf", -14.02, 7.21, -3.31], ["Hf", -14.21, 14.51, -1.18], ["Hf", -0.07, 12.58, -3.17], ["Hf", -0.05, 19.88, -0.99], ["Hf", -12.58, 12.59, -7.61], ["Hf", -6.23, 9.1, -14.03], ["Hf", -6.28, 12.64, 5.44], ["Hf", -0.09, 9.05, -1.07], ["Hf", -12.38, 1.79, -7.53], ["Hf", -12.52, 9.09, -5.53], ["Hf", -4.8, 17.95, 1.05], ["Hf", 1.46, 14.4, -5.32], ["Hf", 1.44, 7.24, -3.23], ["Hf", -11.05, 14.55, -9.67], ["Hf", -10.91, 7.37, -7.62], ["Hf", -11.04, 14.44, -5.55], ["Hf", -9.4, 12.63, -11.85], ["Hf", -15.58, 9.01, -1.18], ["Hf", -10.98, 17.95, -7.7], ["Hf", -15.68, 12.61, -3.32], ["Hf", -9.41, 9.09, -9.75], ["Hf", -1.6, 18.09, 1.21], ["Hf", -13.97, 3.74, -5.47], ["Hf", -7.8, 7.17, -11.95], ["Hf", -7.76, 14.46, -9.72]]}, "run_times": ["relaxations with the learned potential PET-MAD, and not DFT, 4 runs (192 atoms): 21 to 28 s each on 4 vCPUs (AMD EPYC, Intel Xeon).", "PBEsol relaxation, in VASP, 4 runs (192 atoms): 817 to 3,167 s each on 32 vCPUs (AMD EPYC, Intel Xeon).", "r²SCAN single point with optical matrix elements, in VASP, 6 runs (192 atoms): 1,688 to 4,466 s each on 32 vCPUs (AMD EPYC).", "PBEsol single point with optical matrix elements, in VASP, 6 runs (192 atoms): 1,446 to 2,493 s each on 32 vCPUs (AMD EPYC).", "LDA single point with optical matrix elements, in VASP, 6 runs (192 atoms): 1,183 to 1,904 s each on 32 vCPUs (AMD EPYC, Intel Xeon)."]}